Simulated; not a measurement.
{"formula": "Nb3SIBr6", "space_group": "P3m1", "property": "effective masses", "method": {"name": "r²SCAN+rVV10 without spin–orbit coupling or phonons, as the bare bands' conductivity masses, averaged over each edge's carriers at 300 K", "program": "The DFT code and BoltzTraP2 26.3.1"}, "notes": ["A carrier's mass is the harmonic mean over directions.", "The distance to the next band is the least at one k-point, among the states within 0.1 eV of the edge."], "caution": "Some of these results are doubtful; see the notes after them.", "structure": {"cell": {"a": 7.209, "c": 6.353}, "sites": [["Nb", "3d", 0.133, 0.867, 0], ["S", "1a", 0, 0, 0.2734], ["I", "1b", "1/3", "2/3", 0.7482], ["Br", "3d", 0.5016, 0.4984, 0.2224], ["Br", "3d", 0.8325, 0.1675, 0.735]], "relaxed_in": "r²SCAN+rVV10", "starting_structure": "a calculated one, made by putting other elements into a structure from the Materials Project or the Crystallography Open Database and relaxing it with the learned potential PET-OMat"}, "values": {"electron_mass_mₑ": 3.4, "electron_masses_by_direction_mₑ": {"in the ab plane": 10, "along c": 1.5}, "electron_density_of_states_mass_mₑ": 7.4, "effective_density_of_conduction_states_at_300_K_per_cm3": 5.1e+20, "conduction_bottom_at": "M", "distance_to_the_next_conduction_band_eV": 0.67, "hole_mass_mₑ": 6.8, "hole_masses_by_direction_mₑ": {"in the ab plane": 6.5, "along c": 7.3}, "hole_density_of_states_mass_mₑ": 13, "effective_density_of_valence_states_at_300_K_per_cm3": 1.2e+21, "valence_top_at": "M", "distance_to_the_next_valence_band_eV": 0.0}, "ground_state": {"method": "r²SCAN+rVV10", "program": "dft", "energy_above_hull_meV_per_atom": 3, "magnetic_order": "none"}, "notes_on_the_results": {"notes": ["The gap of these bands, 0.93 eV, is well under HSE06's with spin–orbit coupling, 1.58, so their edges may be other states than the real ones, or have other shapes.", "The remaining notes are on the crystal's structure and ground state.", "At its size, the gap in r²SCAN+rVV10 is typically 20 to 40% too narrow, by our tests, and can be under half the real one."], "on_the_method": {"known_error": "We have no test on bands as narrow as its electrons' and holes', whose masses depend strongly on the functional, and whose real carriers often hop as small polarons."}}, "run_times": {"this_property": ["r²SCAN+rVV10 single point with band energies, 2 runs (11 atoms, 5×5×5 k-mesh): 9 s (bands at 1 k-point) and 19 s (bands at 27 k-points) on 4 vCPUs.", "r²SCAN+rVV10 single point with band energies, 4 runs (11 atoms, 5×5×5 k-mesh): from 9 s (bands at 178 k-points) to 32 s (bands at 320 k-points) on 16 vCPUs, summing to 68 s.", "BoltzTraP2, band interpolation and Boltzmann transport (11 atoms, 4 bands, 340 irreducible k-points): 4 s on 4 vCPUs (AMD EPYC).", "Together these used 20 vCPU-minutes."]}}